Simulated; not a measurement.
{"formula": "PtCrTaO6", "space_group": "P4_2nm", "property": "refractive index and optical absorption", "method": {"name": "r²SCAN+U by independent particles, moved to HSE06's gap, without excitons, local fields, phonons or spin–orbit coupling", "program": "dft", "known_error": "We have no test on magnets, and in our tests on 54 other crystals with direct gaps over 1.2 eV, it missed the refractive index measured below the gap by 3% on average."}, "notes": ["In a magnet one shift for all transitions is crude, and those within an ion's own shell, which colour many such crystals, are missing. If p, d or f levels of Pt form a band edge, spin–orbit coupling mixes them, which can brighten a weak or forbidden transition, though not one that parity forbids.", "The onsets share the error of HSE06's gap. In our tests on 44 magnetic insulators of 3d metals, HSE06 missed the measured gap, mostly an edge of absorption, by 0.7 eV on average, and was usually too wide.", "The remaining notes are on the crystal's structure and ground state.", "In our tests on oxides, the gap in r²SCAN with a U missed measured ones by 0.5 eV on average, and was about as often too wide as too narrow.", "r²SCAN+U can choose the wrong magnetic order, or give one to a crystal that really has none."], "caution": "Some of these results are doubtful; see the notes after them.", "structure": {"cell": {"a": 4.622, "c": 9.184}, "sites": [["Pt", "2a", 0, 0, 0], ["Cr", "2a", 0, 0, 0.3341], ["Ta", "2a", 0, 0, 0.6657], ["O", "4c", 0.1934, 0.1934, 0.1695], ["O", "4c", 0.1952, 0.1952, 0.5031], ["O", "4c", 0.1972, 0.1972, 0.8291]], "relaxed_in": "r²SCAN+U (U = 1 eV on Cr)", "starting_structure": "a calculated one from the Alexandria database"}, "values": {"refractive_index_at_long_wavelengths": 2.41, "electronic_permittivity": 5.82, "refractive_index_at_589_nm": 2.52, "refractive_index_at_589_nm_by_polarisation": {"across c": 2.46, "along c": 2.63}, "birefringence_at_long_wavelengths": 0.15, "birefringence_at_589_nm": 0.166, "abbe_number": null, "onset_of_direct_absorption_at_1_per_μm_eV": 3.2, "onset_above_band_gap_eV": 0.63, "onset_of_direct_absorption_at_10_per_μm_eV": 3.74, "direct_absorption_at_589_nm_per_μm": 0, "efficiency_of_an_ideal_solar_cell_0.5_μm_thick_by_direct_absorption_percent": 3.7}, "ground_state": {"method": "r²SCAN+U", "program": "dft", "energy_above_hull_meV_per_atom": 13, "magnetic_order": "antiferromagnetic"}, "notes_on_the_results": {"notes": ["Every transition is moved up by 1.28 eV, which makes the least direct gap 2.66 eV, as in HSE06. The band gap in HSE06 is 2.56 eV, and without phonons nothing is absorbed between the two.", "The transition across r²SCAN+U's least direct gap is forbidden or nearly so: its Kane energy 2|p|²/m is under 0.01 eV. The first transition at that point whose mean Kane energy is 1 eV or more lies 2.05 eV higher.", "Direct absorption that is under 1 per μm, but can still matter in a thick piece, begins at the least direct gap of 2.66 eV.", "The polarisations' onsets lie close together: their spread, from where one reaches 1 per μm to where all do, is 0.08 eV.", "Up to 10 eV, the mean ε₂, smoothed, has a peak of 8.9 at 7.4 eV.", "The mean index rises by 0.0923 from 656 to 486 nm, for an Abbe number of 16.5, which doesn't count, since the crystal absorbs at or near those wavelengths.", "Sunlight (AM1.5G) offers 5.5 mA/cm² above the band gap of 2.56 eV, of which a film 500 nm thick on a mirror, with no reflection at its front, absorbs 1.8. With only the radiative loss of a perfect absorber with that gap, a film's efficiency would be 3.7%.", "The order of its spins splits polarisations that the given structure makes alike, so the spread of the onsets is unsure, and the birefringence may owe something to that order."]}, "run_times": {"this_property": ["HSE06 single point with band energies (36 atoms, 45 k-points, bands at 6 k-points, spin-polarised): 11 min on 32 vCPUs (AMD EPYC).", "r²SCAN+U single point with independent-particle optics, 2 runs (36 atoms, 96 k-points, spin-polarised): 2.3 min (1 k-point for the optics, 104 empty bands) and 62 min (152 empty bands) on 16 vCPUs.", "Together these used 23 vCPU-hours."]}}